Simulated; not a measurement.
{"formula": "Cr2F7", "space_group": "Imma", "property": "altermagnetism and spin splitting", "method": {"name": "r²SCAN+U (U = 1 eV on Cr)", "program": "dft", "known_error": "Its classing of a given order agreed with a second analysis for all 137 antiferromagnets in our tests, so it is as sure as the calculated order and structure."}, "notes": ["These values belong to the calculated collinear order, which may well not be the real one, and another order would have others.", "The remaining notes are on the crystal's structure and ground state.", "In our tests on five chlorides and bromides, the gap in r²SCAN with a U was up to 1.5 eV too narrow. We have tested no fluoride, whose gap may be several eV too narrow.", "r²SCAN+U can choose the wrong magnetic order, or give one to a crystal that really has none."], "caution": "Some of these results are doubtful; see the notes after them.", "values": {"is_altermagnet": false, "largest_spin_moment_within_a_sphere_μB": 2.39, "best_other_order_less_best_altermagnet_meV_per_magnetic_atom": null}, "structure": {"cell": {"a": 7.162, "b": 10.532, "c": 6.381}, "sites": [["Cr", "4a", 0, 0, 0], ["Cr", "4c", 0.25, 0.25, 0.25], ["F", "4e", 0, 0.25, 0.3508], ["F", "8h", 0, 0.0372, 0.7345], ["F", "16j", 0.1863, 0.1235, 0.047]], "relaxed_in": "r²SCAN+U (U = 1 eV on Cr)", "starting_structure": "a guess, made by putting other elements into another crystal's structure, and relaxing or resizing it with learned potentials"}, "ground_state": {"method": "r²SCAN+U", "program": "dft", "energy_above_hull_meV_per_atom": 26, "magnetic_order": "antiferromagnetic"}, "notes_on_the_results": {"notes": ["In the calculated order, spins are opposed in half of the Cr1–Cr2 pairs at 3.56 Å and in all of the Cr2–Cr2 pairs at 3.58 Å. An element's sites are numbered as they come in the structure. The real crystal's pattern can be another.", "It isn't an altermagnet, since a translation takes one spin's atoms to the other's, which makes the two spins' bands the same at every k-point. Of the orders that were searched, the best altermagnet lies within 0.5 meV per Cr of it, which is too close to rank. That compares the best order of each sort on the structure and k-points of the search's rougher runs, and so leaves out what each gains by relaxing.", "The remaining notes are on the crystal's structure and ground state.", "Another structure of this formula, one built by analogy with a form of Mn₂F₇, in space group P2_1, lies 19 meV per atom below the crystal."]}}